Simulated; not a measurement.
{"formula": "KRuBr5", "space_group": "P-1", "property": "relaxed structure and formation energy", "method": {"name": "r²SCAN+rVV10", "program": "dft"}, "notes": ["The hull is built from a list of measured and predicted phases of these elements, in the same method. Most of those were relaxed by a learned potential and then loosely by DFT, which in a few left the potential's cell as it was.", "In our tests the cohesive energies of 22 transition metals missed by 0.4 eV per atom on average, and a compound carries its elements' errors in proportion.", "A label such as Ru1 counts that element's sites, in the structure's order.", "The formation energy is relative to bcc K, hcp Ru and solid Br₂.", "Our list of phases has no other structure of this formula, so none was compared.", "Its gap is called direct or indirect in the zone of the magnetic cell, which is twice as large as the crystal's primitive cell and folds its bands.", "Without a U, the gap in r²SCAN+rVV10 of a compound with moments on an open d shell can be several times too narrow.", "The calculation leaves out spin–orbit coupling, which is strong on Ru, and can change or remove the moments, and with them the order and any gap.", "r²SCAN+rVV10 can choose the wrong magnetic order, or give one to a crystal that really has none."], "values": {"formation_energy_eV_per_atom": -0.814, "energy_above_hull_meV_per_atom": 31, "cohesive_energy_eV_per_atom": 2.96, "band_gap_eV": 0.3, "gap_is_direct": false, "least_direct_gap_eV": 0.33, "density_g_per_cm3": 4.45, "volume_Å3_per_atom": 28.77, "magnetic_order": "antiferromagnetic", "kind_of_order_is_decided_in_this_method": true, "net_moment_μB_per_formula_unit": 0.0, "dimensions_of_bonding": 3, "is_polar": false, "nearest_neighbours_Å": {"Ru–Br": 2.42, "K–Br": 3.3}, "neighbours": {"K": "10 Br at 3.30 to 3.72 Å [1 more Br at 4.28 Å]", "Ru1 and Ru2": "6 Br at 2.42 to 2.53 Å [RuBr₆ octahedron, angles 86 to 94°]", "Br1": "2 Ru at 2.53 Å (129° apart) and 2 K at 3.58 and 3.62 Å", "Br2 and Br4": "1 Ru at 2.44 to 2.50 Å and 2 K at 3.30 to 3.56 Å", "Br3": "1 Ru at 2.51 Å and 3 K (1 at 3.47, 1 at 3.51 and 1 at 3.72 Å)", "Br5": "1 Ru at 2.42 Å and 1 K at 3.47 Å"}, "lowest_mixture_of_other_formulas": [{"formula": "K2RuBr6", "space_group": "I4/mmm", "share_of_atoms": 0.643, "formation_energy_eV_per_atom": -1.124, "structure_is_by_analogy": true}, {"formula": "RuBr4", "space_group": "Pbca", "share_of_atoms": 0.357, "formation_energy_eV_per_atom": -0.344, "structure_is_by_analogy": true}], "energy_above_that_mixture_meV_per_atom": 31}, "structure": {"cell": {"a": 7.085, "b": 7.124, "c": 9.143, "alpha": 97.41, "beta": 105.91, "gamma": 110.44}, "sites": [["K", "2i", 0.2566, 0.5994, 0.3052], ["Ru", "1a", 0, 0, 0], ["Ru", "1b", 0, 0, 0.5], ["Br", "2i", 0.1745, 0.0664, 0.2941], ["Br", "2i", 0.1779, 0.7575, 0.9679], ["Br", "2i", 0.1926, 0.3821, 0.6205], ["Br", "2i", 0.3149, 0.9483, 0.6463], ["Br", "2i", 0.3207, 0.2871, 0.0154]], "relaxed_in": "r²SCAN+rVV10", "before_relaxation": {"source": "a calculated one from the Alexandria database", "space_group": "C2/c", "cell": {"a": 11.113, "b": 14.029, "c": 7.363, "beta": 124.34}, "sites": [["K", "4e", 0, 0.1498, 0.25], ["Ru", "4c", 0.25, 0.25, 0], ["Br", "4e", 0, 0.8282, 0.25], ["Br", "8f", 0.1764, 0.3343, 0.2243], ["Br", "8f", 0.1881, 0.3939, 0.7709]]}}, "notes_on_the_results": {"notes": ["A learned potential took the first steps in at least one of the crystal's relaxations, and DFT finished the one that gave this structure. No distortion of lower symmetry was looked for, except any that an order of spins or orbitals brings, so the crystal may be unstable against one.", "The crystal's relaxation began in space group C2/c with 14 atoms in the primitive cell, and didn't keep that symmetry.", "Through its 6 Br, each Ru shares corners with 2 Ru (Ru–Br–Ru 129°). That count leaves out K."], "on_the_method": {"known_error": "On compounds with a large volume per atom in our tests, it missed measured formation enthalpies by 0.06 eV per atom and volumes by 1.7% on average. Its competing phases and elements may have used any of our builds. Put on one zero, their energies agreed within 0.13 meV per atom in nine of ten, but about one magnetic run in fifty ended in another state."}}, "run_times": {"relaxation_and_ground_state": ["The learned potential PET-MAD, first guess at the structure, which DFT may not use (14 atoms): 16 s on 4 vCPUs (Intel Xeon).", "r²SCAN+rVV10 single point, 2 runs (14 atoms): 15 s (36 k-points, light settings) and 34 s (24 k-points, spin-polarised) on 4 vCPUs (Intel Xeon).", "r²SCAN+rVV10 single point, 26 runs (spin-polarised): from 4 s (14 atoms, 36 k-points, light settings) to 3.5 min (28 atoms, 120 k-points) on 16 vCPUs, summing to 11 min.", "r²SCAN+rVV10 relaxation, 6 runs (spin-polarised): from 10 s (14 atoms, 24 k-points, 2 steps) to 2.5 min (28 atoms, 48 k-points, 11 steps) on 16 vCPUs (Intel Xeon), summing to 5.3 min.", "r²SCAN+rVV10 single point, 14 runs (spin-polarised, light settings): from 39 s (14 atoms, 4×4×4 k-mesh) to 3.0 min (28 atoms, 32 k-points) on 4 vCPUs (Intel Xeon), summing to 23 min.", "r²SCAN+rVV10 single point, 3 runs (28 atoms, 64 k-points, spin-polarised): 94 s to 5.5 min each on 16 vCPUs (Intel Xeon), summing to 9.2 min.", "r²SCAN+rVV10 relaxation, 2 runs (28 atoms, 24 k-points, spin-polarised): 31 s (2 steps) and 47 s (5 steps) on 16 vCPUs (Intel Xeon).", "r²SCAN+rVV10 single point with band energies, 2 runs (28 atoms, 64 k-points, spin-polarised): 2.4 min (bands at 46 k-points) and 4.2 min (bands at 117 k-points) on 16 vCPUs (Intel Xeon).", "Together these used 11 vCPU-hours."]}}